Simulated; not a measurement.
{"what": "The passage of one Li atom through monolayer 1H-WSe₂ with a vacancy of one W and all its six Se neighbours.", "series": ["Metals through monolayer 1H-WSe₂ with a vacancy of one W and all its six Se neighbours (the metal changes)", "Li through openings in monolayer 1H-WSe₂ (the opening changes)"], "method": "Plane-wave PAW DFT in our DFT code, with a smooth cutoff about 450 eV, Gaussian smearing of 0.01 eV, a dipole correction and a search for lower electronic states at each minimum and top. Structures, and every value that names no other method, are from r²SCAN+rVV10 on Γ alone, at its own lattice constant. The values of HSE06+rVV10, rev-vdW-DF2, RPBE are single points at those structures, and not their own minima or saddles. HSE06's rVV10 has our DFT code's own fitted damping. RPBE has no dispersion. Each value under energies includes the change that r²SCAN+rVV10 gave on a Γ-centred 3×3 k-mesh. The periodic cell is neutral, with one guest, and the sheet free-standing, with no substrate, metal film or field. Energies are static, with no zero-point or thermal terms, and with collinear spin and no spin–orbit coupling.", "search": "The learned potential PET-MAD-S 1.6 proposed the structures: it dropped the atom on up to ten spots of each face (or of one, where they're alike) and put it at 16 random places in the sheet, all within 3.9 Å of the defect's middle. The minima and tops given here were then relaxed in r²SCAN+rVV10, with every atom free and the cell fixed, the tops by a climbing elastic band. The atom was also dropped into the widest channel in r²SCAN+rVV10 itself. The path is the lowest over all those hops, which may be joined through copies by symmetry. Hops that looked far lower than the highest weren't climbed. No path was tried on which the atom stays behind in place of one of the sheet's, so a lower route may exist. The landings and the path were chosen on the coarser k-mesh. In choosing the deepest minimum, one more within 0.15 eV of the lowest was also compared on the finer one.", "lab_check": "The barriers are unchecked, as we found no measured one for a metal's passage through a known opening. Against related measurements, mostly on supported sheets or bulk crystals, r²SCAN+rVV10 missed two of our marks. Taking a top under the free atom's energy plus 0.3 eV as passable, it gave 4 of 5 reported outcomes (3 of them inferred with DFT's help), but not the only one that was blocked, Au at bilayer silica. For K on graphene it gave a binding 46% (0.46 eV) stronger, and a height just over 7% lower, than those on graphite, against marks of 25% and 7%. It met our marks on 6 bond lengths in graphene's holes (1.2% off on average; 4 are EXAFS fits of N-doped carbon powders) and on adatoms' sites and magnetism (5 of 6 right, but not Co's site).", "known_errors": "The search can miss a lower path or minimum. A second one, with other random starts and twice the effort, moved 5 of 58 random cases' barriers by over 0.1 eV: one down by 0.4 eV (53%), and four up by 8 to 14%. Another learned potential led DFT to a barrier over 0.1 eV lower in 2 of 27 (by 4 to 5%), and to such a deeper minimum in 1 of 28 (by 7% of its binding). Cells about twice as large moved 10 barriers by 0.05 eV on average (1.5% of their mean, but 45% of the smallest), and their binding energies by up to 7%, though the cases that depend most on the k-mesh weren't among them. In 4 cases VASP, on the same structures, differed by up to 0.02 eV in the barrier (at most 8%) and up to 0.13 eV in the binding energy (29% of that one).", "definitions": "A minimum counts if the guest has pulled none of the sheet's atoms from its place and lies within 4.7 Å of the defect's axis, or else only where no other was found. A landing is the lowest such one that an atom dropped from that side relaxed into, which can lie within the sheet, or at which the proposed paths stopped at over 2.2 Å from the middle on that side, if the way from there has the same top. A barrier is the path's top over that landing, so it leaves out the energy to get away again afterwards. The binding energy is the free atom's and the empty sheet's, less that of the deepest minimum that counts, which needn't lie on the path. A height is over the sheet's middle plane, as that lies about the atom. The solid metal is bcc Li.", "empty_sheet": {"cell": "W26Se48", "unstrained_lattice_constant_A": 3.299, "faces_are_alike": true, "widest_straight_channel_radius_to_the_nuclei_A": 3.27, "cell_moment_muB": {"r²SCAN+rVV10": 0.0, "HSE06+rVV10": 0.0, "rev-vdW-DF2": 0.0, "RPBE": 0.0}, "highest_filled_and_lowest_empty_level_from_the_upper_vacuum_eV": {"r²SCAN+rVV10": [-5.24, -4.92], "HSE06+rVV10": [-5.53, -4.79]}, "about": "This is the lowest form that was found from starts near the plain cut. One whose atoms have hopped to other sites could be lower.", "largest_move_as_the_opening_relaxed_A": 0.46}, "free_atom_moment_muB": {"r²SCAN+rVV10": 1.0, "HSE06+rVV10": 1.0, "rev-vdW-DF2": 1.0, "RPBE": 1.0}, "outcome": "In r²SCAN+rVV10 the opening holds the atom 2.1 eV more tightly than the perfect sheet does, so getting away costs more than passing.", "energies": {"barrier_from_above_eV": {"r²SCAN+rVV10": 0.12, "HSE06+rVV10": 0.09, "rev-vdW-DF2": 0.13, "RPBE": 0.1}, "binding_energy_eV": {"r²SCAN+rVV10": 3.35, "HSE06+rVV10": 3.34, "rev-vdW-DF2": 3.26, "RPBE": 3.07}, "top_over_the_free_atom_eV": {"r²SCAN+rVV10": -3.23, "HSE06+rVV10": -3.25, "rev-vdW-DF2": -3.14, "RPBE": -2.97}, "deepest_minimum_over_the_solid_metal_eV": {"r²SCAN+rVV10": -1.73}, "top_over_the_solid_metal_eV": {"r²SCAN+rVV10": -1.61}, "deepest_minimum_over_an_adatom_on_the_perfect_sheet_eV": {"r²SCAN+rVV10": -2.15, "HSE06+rVV10": -2.16, "rev-vdW-DF2": -2.23, "RPBE": -2.39}, "top_over_an_adatom_on_the_perfect_sheet_eV": {"r²SCAN+rVV10": -2.03, "HSE06+rVV10": -2.07, "rev-vdW-DF2": -2.11, "RPBE": -2.29}}, "agreement": {"barrier_from_above": "The 4 functionals span 0.04 eV (33% of r²SCAN+rVV10's value), and agree on the sign.", "binding_energy": "The 4 functionals span 0.28 eV (8% of r²SCAN+rVV10's value), and agree on the sign.", "top_over_the_free_atom": "The 4 functionals span 0.28 eV (9% of r²SCAN+rVV10's value), and agree on the sign."}, "landing_from_above": {"height_A": 1.11, "nearest_neighbours_A": {"Se": [3.17], "W": [3.31, 3.31, 3.4, 3.4, 3.55, 3.56]}, "guest_hirshfeld_moment_muB": 0.0, "guest_bader_charge_e": 0.9, "largest_move_of_a_sheet_atom_A": 0.09, "cell_moment_muB": {"r²SCAN+rVV10": 1.0, "HSE06+rVV10": 1.0, "rev-vdW-DF2": 1.0, "RPBE": 1.0}, "highest_filled_and_lowest_empty_level_from_the_upper_vacuum_eV": {"r²SCAN+rVV10": [-5.19, -4.99], "HSE06+rVV10": [-5.47, -4.85]}}, "top_of_the_path": {"height_A": 0.0, "nearest_neighbours_A": {"W": [3.18, 3.18, 3.22, 3.23, 3.3, 3.3]}, "guest_hirshfeld_moment_muB": 0.01, "guest_bader_charge_e": 0.89, "largest_move_of_a_sheet_atom_A": 0.08, "cell_moment_muB": {"r²SCAN+rVV10": 1.0, "HSE06+rVV10": 1.0, "rev-vdW-DF2": 1.0, "RPBE": 1.0}, "highest_filled_and_lowest_empty_level_from_the_upper_vacuum_eV": {"r²SCAN+rVV10": [-5.31, -5.05], "HSE06+rVV10": [-5.57, -4.98]}, "energy_of_bending_the_sheet_alone_eV": 0.1}, "path": {"about": "From above to below, in r²SCAN+rVV10, without the finer mesh. Energies count from the landing from above, and the images' include the smearing's entropy.", "steps": [{"minimum_eV": 0.0, "height_A": 1.11, "nearest_neighbours_A": {"Se": [3.17], "W": [3.31, 3.31, 3.4, 3.4, 3.55, 3.56]}}, {"hop": "climbed", "top_eV": 0.12, "images_height_A": [1.11, 0.55, 0.0, -0.55, -1.11], "images_eV": [0.0, 0.07, 0.12, 0.07, 0.0], "images_cell_moment_muB": [1.0, 1.0, 1.0, 1.0, 1.0]}, {"minimum_eV": 0.0, "height_A": -1.11, "nearest_neighbours_A": {"Se": [3.17], "W": [3.31, 3.31, 3.4, 3.4, 3.55, 3.56]}}], "crosses_this_far_from_the_axis_A": 0.1}, "structures": {"about": "Cartesian positions in Å, from r²SCAN+rVV10, of the guest and of 24 of the sheet's atoms about its way.", "cell": [[14.846, 8.572, 0.0], [-14.846, 8.572, 0.0], [0.0, 0.0, 17.0]], "empty": ["W 3.24 -0.38 0.00", "Se 4.90 -1.01 1.70", "Se 4.90 -1.01 -1.70", "Se -2.94 1.70 1.58", "Se -2.94 1.70 -1.58", "W -1.34 2.98 0.00", "Se -1.60 4.74 1.70", "Se -1.60 4.74 -1.70", "W 1.35 2.98 0.00", "Se 2.91 1.67 1.58", "Se 2.91 1.67 -1.58", "Se 1.60 4.74 1.71", "Se 1.60 4.74 -1.71", "W -1.91 -2.66 0.00", "Se 0.01 -3.35 1.58", "Se 0.01 -3.35 -1.58", "W 1.95 -2.62 0.00", "Se 3.32 -3.74 1.70", "Se 3.32 -3.74 -1.70", "Se -3.31 -3.75 1.71", "Se -3.31 -3.75 -1.71", "Se -4.90 -0.99 1.70", "Se -4.90 -0.99 -1.70", "W -3.25 -0.33 0.00"], "landing_from_above": ["Li 0.00 -0.14 1.11", "W 3.21 -0.36 0.00", "Se 4.89 -1.00 1.69", "Se 4.89 -1.01 -1.70", "Se -2.87 1.66 1.60", "Se -2.92 1.67 -1.60", "W -1.34 2.95 -0.02", "Se -1.59 4.72 1.68", "Se -1.60 4.74 -1.71", "W 1.34 2.95 -0.02", "Se 2.87 1.66 1.60", "Se 2.92 1.67 -1.60", "Se 1.59 4.72 1.68", "Se 1.60 4.74 -1.71", "W -1.92 -2.61 0.00", "Se 0.00 -3.27 1.61", "Se 0.00 -3.33 -1.60", "W 1.92 -2.61 0.00", "Se 3.31 -3.74 1.69", "Se 3.32 -3.73 -1.70", "Se -3.31 -3.74 1.69", "Se -3.32 -3.73 -1.70", "Se -4.89 -1.00 1.69", "Se -4.89 -1.01 -1.70", "W -3.21 -0.36 0.00"], "top_of_the_path": ["Li 0.00 -0.08 0.00", "W 3.21 -0.35 0.00", "Se 4.89 -1.00 1.70", "Se 4.89 -1.00 -1.70", "Se -2.91 1.67 1.60", "Se -2.91 1.67 -1.61", "W -1.36 2.93 0.00", "Se -1.60 4.72 1.69", "Se -1.60 4.72 -1.69", "W 1.36 2.94 0.00", "Se 2.91 1.67 1.61", "Se 2.91 1.67 -1.60", "Se 1.60 4.72 1.69", "Se 1.60 4.72 -1.69", "W -1.92 -2.61 0.00", "Se 0.00 -3.28 1.61", "Se 0.00 -3.28 -1.61", "W 1.92 -2.61 0.00", "Se 3.32 -3.74 1.70", "Se 3.31 -3.74 -1.70", "Se -3.31 -3.74 1.70", "Se -3.32 -3.74 -1.70", "Se -4.89 -1.00 1.70", "Se -4.89 -1.00 -1.70", "W -3.21 -0.35 0.00"]}, "run_times": ["relaxation with r²SCAN+rVV10 in our DFT code (3 atoms): 8 s on 8 vCPUs (AMD EPYC).", "starting structures, relaxed by the learned potential PET-MAD-S 1.6 (74 atoms): 56 s on 4 vCPUs (AMD EPYC).", "r²SCAN+rVV10 relaxations in our DFT code, with searches for lower electronic states, 22 runs (74 to 75 atoms): 330 to 1,868 s each on 16 vCPUs (AMD EPYC, Intel Xeon, Intel Xeon 6975P-C).", "a search for resting places and paths, by the learned potential PET-MAD-S 1.6 (75 atoms): 137 s on 8 vCPUs (Intel Xeon).", "r²SCAN+rVV10 climbing elastic band in our DFT code, with a search for lower electronic states at its top (75 atoms): 10,773 s on 16 vCPUs (Intel Xeon).", "single points in our DFT code, with searches for lower electronic states, by r²SCAN+rVV10, rev-vdW-DF2, RPBE, 5 runs (1 to 75 atoms): 48 to 4,139 s each on 16 vCPUs (AMD EPYC, AMD EPYC 9755, Intel Xeon).", "HSE06+rVV10 single point in our DFT code, started from r²SCAN+rVV10's, with searches for lower electronic states, 2 runs (75 atoms): 73 to 209 s each on one H100.", "single points in our DFT code, with searches for lower electronic states, by r²SCAN+rVV10 (74 atoms): 742 s on 16 vCPUs (Intel Xeon).", "HSE06+rVV10 single point in our DFT code, started from r²SCAN+rVV10's, with searches for lower electronic states, 2 runs (1 to 74 atoms): 12 to 120 s each on one H200.", "r²SCAN+rVV10 relaxation of the solid metal in our DFT code (1 atoms): 15 s on 8 vCPUs (AMD EPYC)."]}